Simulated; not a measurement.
{"defect": "a vacancy of O", "place": "5.9 Å from the electrode's outer plane at interface 1, in the amorphous Al₂O₃", "stack": "amorphous Al₂O₃ between TaN(001) electrodes with 4.8 more O per nm²", "series": ["A vacancy of O, in a stack of amorphous Al₂O₃ between TaN(001) electrodes with 4.8 more O per nm², by its depth"], "model": "The clean cell has 327 atoms and an area of 126 Å², with sides of 11.2 and 11.2 Å. It repeats the electrode and the oxide with no vacuum, so it's a shorted capacitor with two interfaces, whose outer planes of metal are 19.5 Å apart. The electrode is 5 atomic planes of stoichiometric rock-salt TaN(001). It has r²SCAN's lattice. The oxide has 6 O atoms beyond its formula for each interface. So thin a glass lies partly in layers along the electrodes. In r²SCAN this glass's bands lie about 0.4 eV higher in its middle than near its faces, which a charged defect feels, and which the given edges average out. The learned potential PET-MAD melted the oxide and cooled it over 19 ps to its bulk's density, with springs that kept the electrode whole and the layers from mixing. r²SCAN took the lowest of 3 such stacks, tried 28 local disturbances on it (none of the last round lowered it by over 0.06 eV), and relaxed its atoms and period. It is one model, and a real interface has many structures. A barrier comes from a straight line through the oxide's inner potentials, extended towards the metal, though in a glass they can bend. ", "method": "Plane-wave PAW DFT, with waves that fade out about a cutoff of 510 eV and end at 561, a shifted 2×2×1 k-mesh and 0.2 eV of Gaussian smearing, extrapolated to none. The meta-GGA r²SCAN and the screened hybrid HSE06 each relaxed all the atoms, and the meta-GGA LAK is a single point on r²SCAN's structures. Each functional's last run had a search for lower electronic states, and a free spin unless a note says otherwise. A hybrid gives the oxide the widest gap of these, and is the least suited to the metal. The learned potential PET-MAD relaxed 16 starts at this site. r²SCAN relaxed 4 of the resulting forms and the unrelaxed site, and then the lowest with its ions moved as for a higher and a lower charge. HSE06 began from r²SCAN's lowest, from any near rival of another charge, from the unrelaxed site, and with those moves if a level lay near the Fermi level. Before r²SCAN's lowest form was chosen, another learned potential relaxed 64 distortions of the best so far, and r²SCAN relaxed 1 of the new forms that it gave. The lattice is the clean stack's. Every formation energy includes r²SCAN's step to a 4×4×1 mesh, which is +0.03 eV. The oxide's band edges are its bulk's in the same functional, lined up by the potential at its inner atoms. A glass's lie in the tails of its bands. The cell is neutral, so any charge on the defect comes from the electrodes, whose Fermi level sets it. Every value is for this cell's 8.0 × 10¹³ defects per cm², with no correction to a lone defect. Inside the oxide that density favours smaller charges, lowers a positive defect's levels and raises a negative one's. No value has vibrations or temperature.", "known_errors": "That failed our check, as it did no better between like cases than predicting no change. Against 8 measured barriers for electrons, in stacks with oxidised interfaces, HSE06 was 0.80 eV off on average (25% of their size), mostly too low. That failed our check, as it did no better between like cases than predicting no change. A defect's shift of the barrier had the measured sign in 9 of 9 cases in HSE06, as a median over sites, though 7 of those medians were under 0.1 eV. No formation energy or size of a shift was checked. Where this model's barriers differ from a real gate's, a defect inside the oxide can take another charge there, and its energy differs by about its charge times that. In r²SCAN, doubling the cell's area (at one k-point) lowered the formation energies of charged defects inside the oxide by 0.07 to 0.21 eV in HfO₂ (four cases, averaging 3.5% of their mean size) and by 0.4 to 0.5 eV in SiO₂ (three, 23%). It moved two in amorphous Al₂O₃ by −0.1 and +0.7 eV, the second of which had rebuilt the small cell's glass, and two at an interface by up to 0.06 eV. A harder search, from other random starts, agreed within 0.02 eV in 22 of 23 sampled cases, and lowered one O vacancy in a glass by 1.4 eV (23%). Both used only PET-MAD. Further starts from another learned potential lowered 5 of 50 cases by over 0.1 eV, by a median of 0.4 eV (19%) and up to 4.8, and the method says whether this case had those. No search annealed, so a lower form can still be missed, above all in a glass.", "conventions": "A formation energy exchanges atoms with O₂ molecules. Edges and peaks count from the Fermi level, and the near atoms' places from the defect, with z rising through the oxide from interface 1 to 2. The barrier runs from the Fermi level to the oxide's conduction edge, and HSE06's is for its own relaxed stack. The bands' shift fades towards a far electrode because the two are shorted. A peak is one in the density of Kohn–Sham states on the oxide's atoms near the defect, between −5 and +2.8 eV, and isn't a charge transition level. An orbital of both spins that lay wholly on those atoms would count as two states. The defect's charge state counts from the clean site, and is inferred from the count of electrons, the spin and the electrode's gain of Bader electrons, where those agree. Other charge states are given if they were found within 0.7 eV in r²SCAN, or 0.35 in HSE06. The electrode's gain is a tenth to four fifths of the charge, since the oxide's polarisation offsets part of it, and its outer layer can take part. The energy of moving this site's O atom elsewhere is the vacancy's formation energy plus that of the O in its new place, in a separate cell with r²SCAN's structure, so the two don't interact. A negative scavenging energy means that the electrode's interior would take it. An O that is added at the interface often takes another's site and pushes that one along it or into the oxide, so its energy depends on this model's structure.", "the_site_in_the_clean_stack_in_r²SCAN": [{"atom": "O210", "bonds_angstrom": ["Al 1.75", "Al 1.85", "Al 1.87"], "bader_charge": -1.72}], "formation_energy_eV": {"HSE06": 6.53, "LAK": 6.8, "r²SCAN": 6.79}, "inferred_charge_state": {"HSE06": "0", "LAK": "0", "r²SCAN": "0"}, "scavenging_energies_eV": {"between the electrode's inner atoms": {"HSE06": 6.05, "LAK": 5.35, "r²SCAN": 5.8}}, "moving_its_O_to_the_nearer_interface_eV": {"HSE06": 4.16, "LAK": 3.84, "r²SCAN": 3.9}, "agreement_of_the_functionals": {"formation_energy": "the same sign in all, with a spread of 0.27 eV, or 4% of its mean size"}, "relaxed_structure": {"HSE06": {"bonds_angstrom": {"Al284": {"O197": 1.81, "O227": 1.83, "O289": 1.86}, "Al132": {"O165": 1.81, "O206": 1.81, "O179": 1.87, "O139": 1.92}, "Al155": {"O261": 1.78, "O304": 1.85, "O205": 1.87, "O179": 1.95}}, "distances_across_the_vacancy_angstrom": {"Al132–Al155": {"now": 2.98, "clean": 2.91}, "Al284–Al132": {"now": 2.85, "clean": 3.09}, "Al284–Al155": {"now": 3.18, "clean": 3.27}}, "largest_move_of_a_host_atom_angstrom": {"within 5 Å": 0.2, "beyond": 0.35}, "near_atoms_angstrom": {"Al284": [1.05, -0.7, -0.93], "Al132": [-0.26, 1.77, -0.37], "Al155": [-1.69, -0.63, 0.68], "O179": [-1.92, 1.27, 0.34], "O165": [1.49, 2.15, -0.59], "O197": [0.11, -1.73, -2.09], "O304": [-1.58, -2.32, -0.07], "O289": [2.33, -1.72, -0.04], "O143": [-2.19, -0.12, -1.93], "O211": [-0.28, 1.46, 2.52], "O227": [2.32, 0.11, -1.97], "O261": [-1.73, -0.9, 2.43], "O206": [-0.81, 2.33, -2.01], "Al268": [2.04, -2.04, 1.7], "O139": [-0.26, 3.32, 0.76], "O186": [2.02, -0.7, 2.69], "Al217": [-1.82, -2.02, -2.1], "O205": [-3.5, -0.76, 0.23]}}, "r²SCAN": {"bonds_angstrom": {"Al284": {"O197": 1.81, "O227": 1.83, "O289": 1.86, "Al132": 2.83}, "Al132": {"O165": 1.81, "O206": 1.81, "O179": 1.89, "O139": 1.93, "Al284": 2.83}, "Al155": {"O261": 1.77, "O304": 1.84, "O205": 1.87, "O179": 1.94}}, "distances_across_the_vacancy_angstrom": {"Al132–Al155": {"now": 2.99, "clean": 2.92}, "Al284–Al132": {"now": 2.83, "clean": 3.09}, "Al284–Al155": {"now": 3.2, "clean": 3.27}}, "largest_move_of_a_host_atom_angstrom": {"within 5 Å": 0.19, "beyond": 0.18}}}, "other_minima_without_the_electronic_search": {"HSE06": [{"eV_higher": 0.08}], "r²SCAN": [{"eV_higher": 0.09}, {"eV_higher": 0.44}, {"eV_higher": 0.77}]}, "electrons": {"HSE06": {"those_edges_as_the_layer_of_defects_shifts_them_eV": {"valence": -3.79, "conduction": 1.65}, "peaks_that_it_adds_in_that_gap": [{"eV": -1.82, "state": "filled", "states_on_the_near_atoms": 1.8, "mostly_on": ["Al284", "Al132", "Al155"]}], "bader_electrons_gained_by_the_electrode": 0.0, "bader_charges": {"Al284": 1.28, "Al132": 2.43, "Al155": 2.47}, "their_changes_from_the_clean_stack": {"Al284": -1.28, "Al132": -0.15, "Al155": -0.11}, "spin_on_the_near_atoms_muB": 0.0, "shift_of_the_oxide's_bands_eV_by_distance_from_that_interface": {"4 Å": 0.05, "8 Å": 0.03, "11 Å": 0.03, "13 Å": 0.04, "16 Å": 0.04}}, "LAK": {"those_edges_as_the_layer_of_defects_shifts_them_eV": {"valence": -3.13, "conduction": 1.35}, "peaks_that_it_adds_in_that_gap": [{"eV": -1.69, "state": "filled", "states_on_the_near_atoms": 1.8, "mostly_on": ["Al284", "Al132", "Al155"]}], "bader_electrons_gained_by_the_electrode": -0.01, "bader_charges": {"Al284": 1.22, "Al132": 2.45, "Al155": 2.5}, "their_changes_from_the_clean_stack": {"Al132": -0.15, "Al155": -0.1}, "spin_on_the_near_atoms_muB": 0.0, "shift_of_the_oxide's_bands_eV_by_distance_from_that_interface": {"4 Å": 0.04, "8 Å": -0.01, "11 Å": -0.02, "13 Å": -0.02, "16 Å": -0.02}}, "r²SCAN": {"those_edges_as_the_layer_of_defects_shifts_them_eV": {"valence": -3.01, "conduction": 1.37}, "peaks_that_it_adds_in_that_gap": [{"state": "filled", "states_on_the_near_atoms": 1.8, "mostly_on": ["Al284", "Al132", "Al155"]}], "bader_electrons_gained_by_the_electrode": -0.01, "bader_charges": {"Al284": 1.28, "Al132": 2.43, "Al155": 2.48}, "their_changes_from_the_clean_stack": {"Al284": -1.3, "Al132": -0.17, "Al155": -0.11}, "spin_on_the_near_atoms_muB": 0.0, "shift_of_the_oxide's_bands_eV_by_distance_from_that_interface": {"4 Å": 0.04, "8 Å": -0.01, "11 Å": -0.02, "13 Å": -0.02, "16 Å": -0.02}}}, "run_times": ["search of the defect's forms with the learned potential PET-MAD, 3 runs (326 to 328 atoms): 328 to 902 s each on 16 vCPUs (AMD EPYC).", "relaxation with r²SCAN, 17 runs (327 to 328 atoms): 197 to 1,706 s each on 16 vCPUs (AMD EPYC, Intel Xeon).", "single point with r²SCAN, 8 runs (326 to 328 atoms): 277 to 1,832 s each on 32 vCPUs (AMD EPYC, Intel Xeon).", "relaxation with r²SCAN, 8 runs (326 atoms): 562 to 1,544 s each on 32 vCPUs (AMD EPYC, Intel Xeon).", "relaxations with a learned potential, and not DFT, 3 runs (326 to 328 atoms): 15 to 17 s each on one shared H100.", "single point with HSE06, 5 runs (326 to 328 atoms): 184 to 240 s each on one H200.", "relaxation with HSE06, 5 runs (326 to 327 atoms): 33 to 147 s each on one H200.", "single point with LAK, 4 runs (326 to 328 atoms): 797 to 2,837 s each on 32 vCPUs (AMD EPYC, Intel Xeon).", "survey of an interstitial's places with the learned potential PET-MAD, 2 runs (328 atoms): 178 to 303 s each on 16 vCPUs (AMD EPYC).", "single point with PBEsol, 3 runs (327 to 328 atoms): 501 to 1,352 s each on 32 vCPUs (AMD EPYC)."]}